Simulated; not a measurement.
{"conductor": "Ru (hcp)", "grain_boundary": "asymmetric 53° boundary (12 -10 -2 3)/(-4 -6 10 13)", "guest": "O", "series": ["One O atom in each repeat of the asymmetric 53° boundary (12 -10 -2 3)/(-4 -6 10 13) of Ru (hcp)"], "method_of_the_energies": "Plane-wave PAW DFT in our DFT code, at 0 K, without vibrations or spin–orbit coupling. The periodic cell has 288 atoms, and two boundaries about 15 Å apart, which an inversion makes alike. r²SCAN relaxed its atoms (to 0.015 eV/Å, on a coarser mesh, and without the program's test for saddles) and its third vector. The energies are single points on a mesh of 16 k-points in the whole zone, in a single layer along the normal, with a Gaussian smearing of 0.15 eV extrapolated to none, and with the search for lower electronic states on. Those in PBEsol and RPBE are on r²SCAN's structures, scaled evenly to each method's own bulk volume. The plane waves fade out smoothly around 540 eV in r²SCAN, 510 eV in PBEsol and 510 eV in RPBE. The segregation energy is the cost of moving the guest to the boundary from the perfect crystal, so a negative one favours the boundary. In the perfect crystal the guest has the lowest of 3 forms that r²SCAN relaxed, in holes that a learned potential proposed or in an atom's place. That cell is fixed, and has 144 sites and 66 k-points. Any of the host's atoms that are gained or lost count at the bulk's energy. The clean boundary has the same cutoffs and k-points.", "method_of_the_resistance": "Landauer transmission at zero bias between two semi-infinite perfect crystals, from plane-wave PAW DFT in our DFT code, in r²SCAN, PBEsol and LAK (the meta-GGA of Lebeda, Aschebrock and Kümmel), all on one structure. The junction's potential comes from a slab of 432 atoms, with about 15 Å or more of each crystal, k-points that span 38 Å or more, a Gaussian smearing of 0.1 eV and no search for lower electronic states. Each crystal's potential comes from a bulk run of its own. The plane waves fade out smoothly around 540 eV in r²SCAN, 510 eV in PBEsol and 570 eV in LAK. The conductance per area, G, is averaged over the electrons' energies at 300 K, with the atoms at rest, and is summed over 42 inequivalent k-points in r²SCAN, on a fixed mesh of 10×8. With G₁ and G₂ the perfect crystals' ballistic conductances, the specific resistance is 1/G − (1/G₁ + 1/G₂)/2, a formula that takes the arriving electrons' directions to be randomised. 1 fΩ m² is 10⁻¹⁵ Ω m². The junction is one boundary of the periodic cell, cut midway to the next on each side, and not relaxed again. The program's second, refined self-consistent run was left out.", "structure_found_by": "The clean boundary is the lowest that r²SCAN relaxed after a search on learned potentials. The learned potential PET-MAD relaxed one O atom in each of 181 of the boundary's holes, which gave 161 unlike sites that lie within 4 Å of its plane and beside a disturbed atom. This series takes that potential's three lowest, and others spread evenly over its ranks. This one was number 135 from the lowest, and r²SCAN relaxed it, with no annealing. The guests repeat with the cell.", "tests": "For three lone O and C atoms at such boundaries in Ru and Cu, finer meshes at the boundary changed the segregation energy by at most 0.025 eV (2.5%). A finer sum over k-points, with 15 Å of each crystal in place of 11, changed the added resistance by at most 3% of itself. Thicker grains weren't tested with a guest. Without one, grains about 1.7 times as thick changed the resistance by 7% in MoSi2, by 4% in Cu and by under 2% in seven other conductors. On 15 ordered grain boundaries in 11 conductors, 25 Å of each crystal in the slab changed the resistance by at most 0.5%. As a second code, SIESTA with TBtrans repeated 21 of our smaller general boundaries and faults in PBEsol, on the same structures and by the same formula. Of those, 9 had guests, and all were drawn at random. Our DFT code's whole resistance differed from SIESTA's by a median 0.9%, and by at most 19%.", "lab_check": "We found no usable measurement of what a known amount of an impurity adds to a boundary's resistance. On elemental metals' clean boundaries this method missed its lab check, as in earlier studies, since real polycrystals resisted up to several times as much. These energies haven't been compared with measurements.", "geometry": {"chosen": "At random, from the boundaries with unlike planes on the two sides that fit a small periodic cell, are turned by over 15° and lie over 10° from a symmetric one. It stands for a general boundary, but isn't a draw from a real film's.", "lower grain": {"plane": "(12 -10 -2 3)", "along_x": "[-1 -4 5 -6]"}, "upper grain": {"plane": "(-4 -6 10 13)", "along_x": "[-1 -4 5 -6]"}, "disorientation_deg": 53, "that_smallest_equivalent_rotation's_axis_from_the_boundary's_normal_deg": 54, "largest_strain_of_either_grain_in_the_plane_percent": 0.12, "r²SCAN_lattice_constants_A": [2.704, 2.704, 4.262]}, "doubts": ["Some of these results are doubtful; see the notes after them."], "guests_per_nm2": 0.77, "segregation_energy_eV": {"r²SCAN": -0.12, "PBEsol": -0.12, "RPBE": -0.1}, "resistance": {"r²SCAN": {"specific_resistance_fOhm_m2": 0.854, "conductance_per_fOhm_m2": 0.6735, "perfect_crystal's_ballistic_conductance_per_fOhm_m2": {"lower grain": 1.47, "upper grain": 1.73}, "percent_of_channels_reflected": {"lower grain": 54.1, "upper grain": 61.0}, "percent_that_must_reflect_for_want_of_a_channel_at_the_same_wavevector_of_this_cell": {"lower grain": 0.0, "upper grain": 15.0}, "change_in_the_resistance_on_every_other_k_point_percent": 0.6}, "PBEsol": {"specific_resistance_fOhm_m2": 0.856, "conductance_per_fOhm_m2": 0.6714, "perfect_crystal's_ballistic_conductance_per_fOhm_m2": {"lower grain": 1.46, "upper grain": 1.72}, "percent_of_channels_reflected": {"lower grain": 54.0, "upper grain": 60.9}, "percent_that_must_reflect_for_want_of_a_channel_at_the_same_wavevector_of_this_cell": {"lower grain": 0.0, "upper grain": 15.0}, "change_in_the_resistance_on_every_other_k_point_percent": 0.3}, "LAK": {"specific_resistance_fOhm_m2": 0.862, "conductance_per_fOhm_m2": 0.6704, "perfect_crystal's_ballistic_conductance_per_fOhm_m2": {"lower grain": 1.47, "upper grain": 1.73}, "percent_of_channels_reflected": {"lower grain": 54.3, "upper grain": 61.2}, "percent_that_must_reflect_for_want_of_a_channel_at_the_same_wavevector_of_this_cell": {"lower grain": 0.0, "upper grain": 15.0}, "change_in_the_resistance_on_every_other_k_point_percent": 0.7}}, "its_range_across_methods_as_percent_of_their_mean": 0.9, "resistivity_that_one_such_boundary_across_a_line_every_10_nm_would_add_uOhm_cm": {"r²SCAN": 8.54, "PBEsol": 8.56, "LAK": 8.62}, "the_clean_boundary": {"r²SCAN_energy_J_m2": 2.04, "specific_resistance_fOhm_m2": {"r²SCAN": 0.787, "PBEsol": 0.787, "LAK": 0.795}}, "added_resistance": {"fOhm_m2": {"r²SCAN": 0.067, "PBEsol": 0.068, "LAK": 0.067}, "as_percent_of_the_clean": {"r²SCAN": 8.5, "PBEsol": 8.7, "LAK": 8.4}, "agreement": "Every method has the resistance rise.", "fOhm_m2_on_every_other_k_point": {"r²SCAN": 0.067, "PBEsol": 0.067, "LAK": 0.066}}, "the_boundary": {"about": "In r²SCAN, against the perfect crystal with as many atoms. An atom is disturbed if its dozen or so nearest neighbours lie, as a root mean square, over 0.26 Å from their places on either side. Those counts, the distances and the holes are of the host's atoms alone. A guest's neighbours reach to 1.25 times its shortest bond to another element, allowing for the atoms' sizes.", "guests": [{"height_over_the_boundary's_plane_A": -3.8, "neighbours_A": [["Ru", 1.89], ["Ru", 1.92], ["Ru", 1.93], ["Ru", 1.93]], "Voronoi_volume_A3": 9.9, "Bader_charge_e": -0.98}], "the_guest_in_the_bulk": {"sort": "an added atom", "neighbours_A": [["Ru", 1.88], ["Ru", 1.91], ["Ru", 1.91], ["Ru", 1.91]], "Voronoi_volume_A3": 9.9, "Bader_charge_e": -0.98}, "farthest_that_a_host_atom_moved_A": 0.34, "with_the_guests": {"repeat's_area_A2": 129.8, "excess_volume_A3_per_A2": 0.29, "disturbed_atoms_per_nm2": 37.0, "thickness_of_their_layer_A": 8.6, "change_in_pairs_within_3.24_A_per_nm2": {"Ru–Ru": -15.4}, "shortest_distances_A": {"Ru–Ru": {"here": 2.31, "in_the_bulk": 2.64}}, "roomiest_hole's_distance_to_its_atoms_A": {"here": 2.16, "in_the_bulk": 1.89}}, "clean": {"repeat's_area_A2": 129.8, "excess_volume_A3_per_A2": 0.25, "disturbed_atoms_per_nm2": 33.9, "thickness_of_their_layer_A": 5.7, "change_in_pairs_within_3.24_A_per_nm2": {"Ru–Ru": -14.6}, "shortest_distances_A": {"Ru–Ru": {"here": 2.32, "in_the_bulk": 2.64}}, "roomiest_hole's_distance_to_its_atoms_A": {"here": 2.17, "in_the_bulk": 1.89}}}, "structure": {"repeat_in_the_plane_A": [[11.129, 0.0, 0.0], [1.6223, 11.665, 0.0]], "lower_crystal": {"fills_the_heights_below_A": 0.0, "vectors_A": [[11.129, 0.0, 0.0], [1.6223, 11.665, 0.0], [-1.6306, -4.7782, 0.208]], "atoms_A": [["Ru", 2.94, 4.907, -0.087], ["Ru", 1.634, 3.527, 1.751]]}, "atoms_between_A": [["Ru", 9.832, 6.77, 0.091], ["Ru", 1.303, 0.119, 0.126], ["Ru", 8.167, 1.97, 0.274], ["Ru", 1.309, 7.012, 0.338], ["Ru", 8.198, 8.885, 0.522], ["Ru", 10.8, 2.244, 0.531], ["Ru", 6.548, 4.033, 0.659], ["Ru", 10.823, 9.162, 0.706], ["Ru", 6.53, 10.973, 0.929], ["Ru", 9.16, 4.338, 0.936], ["Ru", 4.856, 6.201, 1.139], ["Ru", 9.147, 11.238, 1.188], ["Ru", 7.406, 6.38, 1.231], ["Ru", 3.269, 1.406, 1.308], ["Ru", 5.856, 1.661, 1.569], ["Ru", 3.26, 8.313, 1.577], ["Ru", 1.654, 3.529, 1.745], ["Ru", 5.879, 8.581, 1.811], ["Ru", 1.624, 10.423, 1.973], ["Ru", 4.284, 3.758, 1.98], ["Ru", 11.14, 5.652, 2.198], ["Ru", 4.234, 10.679, 2.26], ["Ru", 9.506, 0.847, 2.347], ["Ru", 2.606, 5.896, 2.452], ["Ru", 1.002, 1.115, 2.607], ["Ru", 9.763, 7.957, 2.611], ["Ru", 7.826, 2.904, 2.775], ["O", 8.322, 6.76, 2.87], ["Ru", 12.195, 8.02, 2.892], ["Ru", 10.511, 3.221, 2.998], ["Ru", 7.853, 9.871, 3.069], ["Ru", 6.223, 5.028, 3.242], ["Ru", 10.488, 10.196, 3.32], ["Ru", 4.573, 0.305, 3.467], ["Ru", 8.886, 5.045, 3.552], ["Ru", 7.152, 0.554, 3.634], ["Ru", 4.524, 7.201, 3.667], ["Ru", 2.957, 2.368, 3.812], ["Ru", 6.987, 7.56, 4.007], ["Ru", 5.58, 2.623, 4.121], ["Ru", 2.892, 9.301, 4.145], ["Ru", 1.338, 4.511, 4.293], ["Ru", 5.501, 9.583, 4.338], ["Ru", 12.406, 11.408, 4.419], ["Ru", 3.981, 4.777, 4.43], ["Ru", 9.14, 1.851, 4.69], ["Ru", 10.887, 6.642, 4.74], ["Ru", 2.233, 0.016, 4.766], ["Ru", 2.282, 6.875, 4.991], ["Ru", 0.659, 2.122, 5.025], ["Ru", 9.175, 8.792, 5.128], ["Ru", 7.537, 3.815, 5.476], ["Ru", 7.455, 10.868, 5.535], ["Ru", 11.749, 9.032, 5.563], ["Ru", 10.201, 4.178, 5.615], ["Ru", 8.487, 6.337, 5.655], ["Ru", 10.011, 11.193, 5.706], ["Ru", 5.906, 6.018, 5.714], ["Ru", 4.231, 1.235, 5.968], ["Ru", 4.224, 8.113, 6.088], ["Ru", 2.818, 3.337, 6.179], ["Ru", 6.926, 8.514, 6.528], ["Ru", 5.338, 3.507, 6.735], ["Ru", 0.421, 0.42, 6.761], ["Ru", 4.985, 10.422, 6.823], ["Ru", 6.803, 1.353, 6.858], ["Ru", 3.743, 5.563, 6.869], ["Ru", 1.191, 5.277, 6.916], ["Ru", 9.333, 1.889, 7.055], ["Ru", 2.432, 9.65, 7.301], ["Ru", 10.107, 6.38, 7.453], ["Ru", 11.202, 10.83, 7.793], ["Ru", 7.492, 6.001, 7.802], ["Ru", 1.54, 2.449, 7.892], ["Ru", 8.526, 10.528, 7.894], ["Ru", 5.26, 7.247, 8.143], ["Ru", 10.447, 3.869, 8.214], ["Ru", 2.569, 7.176, 8.252], ["Ru", 7.783, 3.535, 8.323], ["Ru", 4.679, 0.244, 8.382], ["Ru", 11.419, 8.377, 8.464], ["Ru", 2.019, 0.007, 8.638], ["Ru", 8.768, 8.098, 8.806], ["Ru", 5.492, 4.795, 8.883], ["Ru", 2.874, 4.519, 9.032], ["Ru", 10.769, 1.187, 9.093], ["Ru", 6.53, 9.392, 9.143], ["Ru", 8.17, 0.934, 9.171], ["Ru", 3.939, 9.117, 9.431], ["Ru", 11.807, 5.808, 9.471], ["Ru", 5.894, 2.245, 9.524], ["Ru", 9.185, 5.517, 9.729], ["Ru", 3.246, 2.014, 9.842], ["Ru", 1.687, 10.354, 9.847], ["Ru", 10.183, 10.069, 10.043], ["Ru", 6.876, 6.804, 10.132], ["Ru", 0.958, 3.255, 10.262], ["Ru", 4.21, 6.551, 10.342], ["Ru", 7.86, 11.331, 10.413], ["Ru", 9.448, 2.981, 10.493], ["Ru", 1.939, 7.826, 10.668], ["Ru", 5.262, 11.103, 10.694], ["Ru", 7.181, 4.239, 10.883], ["Ru", 10.454, 7.552, 10.886], ["Ru", 1.321, 0.698, 11.112], ["Ru", 4.584, 3.967, 11.119], ["Ru", 8.177, 8.815, 11.259], ["Ru", 9.829, 0.409, 11.342], ["Ru", 2.286, 5.237, 11.511], ["Ru", 5.556, 8.562, 11.539], ["Ru", 7.521, 1.685, 11.642], ["Ru", 10.798, 4.988, 11.774], ["Ru", 3.296, 9.808, 11.897], ["Ru", 4.916, 1.437, 11.926], ["Ru", 8.518, 6.251, 12.151], ["Ru", 11.779, 9.549, 12.157], ["Ru", 2.625, 2.693, 12.324], ["Ru", 5.894, 5.986, 12.386], ["Ru", 9.485, 10.803, 12.535], ["Ru", 11.127, 2.438, 12.575], ["Ru", 3.596, 7.263, 12.758], ["Ru", 6.886, 10.554, 12.762], ["Ru", 8.843, 3.691, 12.949], ["Ru", 0.975, 6.999, 12.992], ["Ru", 2.972, 0.149, 13.155], ["Ru", 6.219, 3.442, 13.193], ["Ru", 9.815, 8.263, 13.362], ["Ru", 1.961, 11.548, 13.403], ["Ru", 3.926, 4.704, 13.591], ["Ru", 7.196, 8.006, 13.608], ["Ru", 9.16, 1.153, 13.786], ["Ru", 1.325, 4.437, 13.824], ["Ru", 4.913, 9.266, 13.994], ["Ru", 6.562, 0.898, 14.006], ["Ru", 10.158, 5.705, 14.217], ["Ru", 2.29, 9.006, 14.236], ["Ru", 4.269, 2.155, 14.392], ["Ru", 7.542, 5.447, 14.455], ["Ru", 11.13, 10.263, 14.612], ["Ru", 1.642, 1.895, 14.652], ["Ru", 5.238, 6.709, 14.832], ["Ru", 8.514, 10.006, 14.858], ["Ru", 10.485, 3.159, 15.03], ["Ru", 2.619, 6.453, 15.071]], "upper_crystal": {"fills_the_heights_above_A": 15.152, "vectors_A": [[11.129, 0.0, 0.0], [1.6223, 11.665, 0.0], [-5.8868, -3.5539, 0.2078]], "atoms_A": [["Ru", 3.934, 4.703, 13.576], ["Ru", 2.627, 6.453, 15.065]]}}, "notes_on_the_results": {"doubts": ["Atoms in the middle between the two boundaries lie up to 0.2 Å from the crystal's sites, so the junction is strained where it meets the perfect crystals, and a longer cell may give other values."]}, "run_times": ["relaxations of the guest in the boundary's holes, on the learned potential PET-MAD (288 atoms): 645 s on 32 vCPUs (Intel Xeon).", "r²SCAN relaxation of the boundary with its guest, in our DFT code (288 atoms): 27 s on one H200.", "r²SCAN single points of the grains' perfect crystals, in our DFT code, 2 runs (2 atoms): 6 to 27 s each on one H200.", "r²SCAN relaxation of the clean boundary, in our DFT code (286 atoms): 12 s on one H200.", "relaxations of the guest in the perfect crystal's holes, on the learned potential PET-MAD (145 atoms): 95 s on 16 vCPUs (Intel Xeon).", "r²SCAN relaxation of the guest in the perfect crystal, in our DFT code, 3 runs (144 to 145 atoms): 184 to 344 s each on 16 vCPUs (AMD EPYC).", "r²SCAN single point of the perfect supercell, in our DFT code (144 atoms): 56 s on 16 vCPUs (AMD EPYC).", "r²SCAN single point of the guest in the perfect crystal, in our DFT code (145 atoms): 90 s on one H200.", "r²SCAN single point of the perfect supercell, in our DFT code (144 atoms): 72 s on one H200.", "PBEsol relaxation of the bulk, in our DFT code (2 atoms): 8 s on 16 vCPUs (AMD EPYC).", "PBEsol single point of the guest in the perfect crystal, in our DFT code (145 atoms): 56 s on one H200.", "PBEsol single point of the perfect supercell, in our DFT code (144 atoms): 40 s on one H200.", "RPBE relaxation of the bulk, in our DFT code (2 atoms): 9 s on 16 vCPUs (AMD EPYC).", "RPBE single point of the guest in the perfect crystal, in our DFT code (145 atoms): 57 s on one H200.", "RPBE single point of the perfect supercell, in our DFT code (144 atoms): 44 s on one H200.", "r²SCAN single point of the bicrystal with its guests, in our DFT code (288 atoms): 113 s on one H200.", "PBEsol single point of the bicrystal with its guests, in our DFT code (288 atoms): 61 s on one H200.", "PBEsol single points of the grains' perfect crystals, in our DFT code (2 atoms): 13 s on one H200.", "RPBE single point of the bicrystal with its guests, in our DFT code (288 atoms): 61 s on one H200.", "RPBE single points of the grains' perfect crystals, in our DFT code (2 atoms): 12 s on one H200.", "r²SCAN single point of the bicrystal, in our DFT code (286 atoms): 119 s on one H200.", "PBEsol single point of the bicrystal, in our DFT code (286 atoms): 53 s on one H200.", "RPBE single point of the bicrystal, in our DFT code (286 atoms): 68 s on one H200.", "r²SCAN transmission in our DFT code, 2 runs (431 to 432 atoms): 464 to 468 s each on one H200.", "PBEsol transmission in our DFT code, 2 runs (431 to 432 atoms): 419 to 420 s each on one H200.", "LAK transmission in our DFT code, 2 runs (431 to 432 atoms): 505 to 527 s each on one H200.", "r²SCAN relaxation of the boundary with its guests taken out again, in our DFT code (286 atoms): 27 s on one H200."]}